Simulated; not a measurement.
{"formula": "Sr(OH)I", "space_group": "Pnma", "property": "dielectric response", "method": {"name": "r²SCAN perturbation theory, at 0 K", "program": "dft"}, "notes": ["Harmonic stretches of bonds to H lie several per cent above the real ones.", "Any group that turns in the real crystal, and would add to the static permittivity, is held here in one orientation.", "The indices and the reflectance, at normal incidence, hold well below the gap and above the vibrations, and the polarisability is by Clausius and Mossotti's relation. A single permittivity is a mean over directions, and the single index and the reflectance follow from the mean electronic permittivity. The principal indices are listed lowest first, and the birefringence is their spread.", "Tensors have x along a and y in the plane of a and b, and a Born tensor is that of the atom at its site's listed position, with a row for each direction of the field.", "The listed frequencies are harmonic, at Γ and transverse, with each degenerate set given once. Stability away from Γ wasn't calculated.", "The values leave out spin–orbit coupling.", "The remaining notes are on the crystal's structure and ground state.", "The gap in r²SCAN is typically 20 to 30% too narrow, by our tests.", "With spin–orbit coupling a gap in r²SCAN is usually too narrow, so it needn't be nearer the real one than the gap without."], "values": {"static_permittivity": 9.07, "electronic_permittivity": 3.38, "ionic_permittivity": 5.69, "refractive_index": 1.84, "principal_refractive_indices": [1.806, 1.842, 1.868], "birefringence": 0.062, "reflectance_below_the_gap": 0.087, "electronic_polarisability_Å3_per_formula_unit": 9.44, "static_permittivity_tensor": [[8.24, 0, 0], [0, 11.3, 0], [0, 0, 7.63]], "electronic_permittivity_tensor": [[3.39, 0, 0], [0, 3.49, 0], [0, 0, 3.26]], "born_charges_e": [{"site": "Sr", "mean": 2.55, "tensor": [[2.57, 0, -0.05], [0, 2.68, 0], [-0.04, 0, 2.41]]}, {"site": "O", "mean": -1.73, "tensor": [[-1.77, 0, 0.22], [0, -1.92, 0], [0.23, 0, -1.5]]}, {"site": "H", "mean": 0.39, "tensor": [[0.4, 0, -0.05], [0, 0.53, 0], [-0.05, 0, 0.22]]}, {"site": "I", "mean": -1.21, "tensor": [[-1.2, 0, -0.11], [0, -1.29, 0], [-0.1, 0, -1.13]]}], "infrared_active_frequencies_cm-1": [47, 60, 61, 77, 81, 83, 89, 271, 285, 299, 309, 322, 544, 551, 556, 3771, 3771], "permittivity_that_each_adds": [0.06, 0.06, 1.99, 0.87, 1.03, 0.3, 0.01, 0.24, 0.16, 0.4, 0.09, 0.11, 0.12, 0.23, 0.04, 0.0, 0.0], "other_optical_frequencies_cm-1": [36, 42, 44, 46, 48, 52, 65, 76, 79, 95, 102, 103, 149, 153, 249, 252, 299, 310, 311, 317, 318, 546, 557, 557, 563, 589, 3770, 3771], "highest_polar_longitudinal_frequency_cm-1": 3773}, "structure": {"cell": {"a": 7.754, "b": 4.26, "c": 10.823}, "sites": [["Sr", "4c", 0.1779, 0.25, 0.0792], ["O", "4c", 0.3678, 0.25, 0.4692], ["H", "4c", 0.2834, 0.25, 0.4037], ["I", "4c", 0.4736, 0.25, 0.8203]], "relaxed_in": "r²SCAN", "starting_structure": "a calculated one from the Materials Project"}, "ground_state": {"method": "r²SCAN", "program": "dft", "energy_above_hull_meV_per_atom": 0, "magnetic_order": "none"}, "notes_on_the_results": {"notes": ["Of the 5.69 that the ions add to the mean permittivity, 1.99 comes from the vibration at 61 cm⁻¹ (kinetic energy 47% Sr and 45% I), 1.03 from that at 81 cm⁻¹ (53% Sr and 42% I) and 0.87 from that at 77 cm⁻¹ (56% Sr and 38% I). The polar vibrations' mean frequency, weighted by what each adds and taken over inverse squares, is 79 cm⁻¹.", "The lowest optical vibration's kinetic energy is 93% I, and the highest one's 94% H.", "The structure's symmetry forbids piezoelectricity."], "on_the_method": {"known_error": "In our tests against measurements, in r²SCAN, electronic permittivities of main-group and closed-shell compounds were typically 4% too high (65 crystals), and static ones under 20 were 4% off (85, mostly measured at room temperature), but no tested crystal was molecular or hydrogen-bonded."}}, "run_times": {"this_property": ["r²SCAN DFPT Γ-point phonons, permittivity and Born charges with their ground state (16 atoms, 36 k-points, further k-points of its own for the field's response): 33 s on 16 vCPUs (AMD EPYC)."]}}